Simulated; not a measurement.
{"formula": "Y8SbP3Te4", "space_group": "R-3m", "property": "electric field gradients and quadrupole couplings", "method": {"name": "r²SCAN+rVV10", "program": "dft", "known_error": "In our tests on 74 crystals, 83 quadrupole couplings of various elements lay typically 10% from the measured ones, and within 25% four times in five, though small ones can be far off."}, "notes": ["The gradients are for atoms at rest. Vzz is the tensor's principal value of largest size. A coupling is the size of eQVzz/h, for the isotope's tabulated quadrupole moment Q (Stone, IAEA, INDC(NDS)-0833, 2021). A site's number counts its element's sites in the structure's order.", "Spin–orbit coupling is left out, which can move the gradients at and beside Sb and Te. In our tests it moved some heavy elements' by next to nothing, and Bi's in Bi₂Se₃ by over half."], "caution": "Some of these results are doubtful; see the notes after them.", "structure": {"cell": {"a": 8.361, "c": 21.121}, "sites": [["Y", "6c", 0, 0, 0.2633], ["Y", "18h", 0.1585, 0.8415, 0.594], ["Sb", "3a", 0, 0, 0], ["P", "9e", 0.5, 0, 0], ["Te", "3b", 0, 0, 0.5], ["Te", "9d", 0.5, 0, 0.5]], "relaxed_in": "r²SCAN+rVV10", "starting_structure": "a calculated one from the Alexandria database"}, "values": {"sites": {"Y1": {"Vzz_1e21_V_per_m2": null}, "Y2": {"Vzz_1e21_V_per_m2": -0.94, "asymmetry": 0.54}, "Sb": {"Vzz_1e21_V_per_m2": 0.95, "asymmetry": 0.0, "Vzz_axis": "along c", "isotope": "121Sb", "quadrupole_coupling_size_MHz": 12.4, "highest_NQR_line_MHz": 3.73}, "P": {"Vzz_1e21_V_per_m2": -0.37, "asymmetry": 0.61}, "Te1": {"Vzz_1e21_V_per_m2": 3.83, "asymmetry": 0.0}, "Te2": {"Vzz_1e21_V_per_m2": -3.59, "asymmetry": 0.77}}}, "ground_state": {"method": "r²SCAN+rVV10", "program": "dft", "energy_above_hull_meV_per_atom": 29, "magnetic_order": "none"}, "notes_on_the_results": {"notes": ["In 10²¹ V/m², Vzz comes out as −0.15 (asymmetry 0.00) at Y1. That isn't given as a value, since it changes much with the k-points.", "By Löwdin's projections, Sb's p orbital along the axis of Vzz holds 1.34 electrons, and the two across it 1.32 each on average. These counts move charge from anions to cations, so they compare only between sites with like neighbours, and to about 0.03 electron. In our tests an imbalance of under 0.2 electron followed the gradient poorly.", "At Y2, P, Te1 and Te2, a coarser mesh of k-points may change the gradient by up to a quarter, or by 0.04 × 10²¹ V/m² where it is small."]}, "run_times": {"this_property": ["r²SCAN+rVV10 single point with electric field gradients, 2 runs (16 atoms): 13 s (6×6×6 k-mesh) and 14 s (448 k-points) on 16 vCPUs (AMD EPYC).", "r²SCAN+rVV10 single point (16 atoms, 8×8×8 k-mesh): 53 s on 16 vCPUs (Intel Xeon).", "Together these used 21 vCPU-minutes."]}}